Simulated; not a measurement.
{"property": "capture of carriers at a defect's level", "host": "α-Al₂O₃", "formula": "Al2O3", "space_group": "R-3c", "defect": "Ca on a site of Al next to Zn on a site of Al", "symbol": "Ca_Al–Zn_Al", "level": "(0/-1)", "series": ["Capture at the levels of Ca_Al–Zn_Al in α-Al₂O₃", "Capture at the (0/-1) level of Ca_Al in α-Al₂O₃, alone and with a neighbouring defect", "Capture at the (0/-1) level of Zn_Al in α-Al₂O₃, alone and with a neighbouring defect"], "method": "Every value is calculated by DFT, and not measured, in our plane-wave PAW DFT code. Each is under its method's name: the screened hybrid HSE06; DD-r²SCAN, which is r²SCAN with a share of 1/ε∞ = 0.322 of unscreened exact exchange; the middle-range hybrid HISS; or plain r²SCAN, whose gap is too narrow. The cell has 190 sites, on r²SCAN's lattice, with one mean-value k-point and smooth cutoffs centred on 510 eV (HSE06 and HISS) and 540 eV (DD-r²SCAN and r²SCAN). Each charge's start came from a search of many sites, shapes and spins in r²SCAN and HSE06, on an earlier build. HSE06 relaxed those starts. To find two states that a downhill path joins, one charge's structure is then given the other charge and relaxed. Each method relaxed both states at those spins, and followed each along the line through the minima, with closed shells kept unpolarised. Lower electronic states were searched for at both minima's structures, and not at the other points. The points take a looser SCF tolerance than the default, which moved a test's energy by under 0.2 meV. Where the carrier leaves its orbital on the defect, the difference of the two curves is extended as a straight line. Levels have Kumagai and Oba's correction (Phys. Rev. B 89, 195205), and count from that method's own band edges. The ions beyond the cell are added, as a second vibration that a point charge displaces, to the relaxation energies, Huang–Rhys factors, light, barriers and cross-sections. Cross-sections follow Alkauskas, Yan and Van de Walle (Phys. Rev. B 90, 075202), on each method's anharmonic curves. All take HSE06's electron–phonon coupling with the bands within 26 meV of the edge, uncorrected for the cell's charge, and a point charge's Sommerfeld factor at HSE06's harmonic mean mass. That analysis is by our own code. There is no spin–orbit coupling, dispersion term, vibrational entropy or narrowing of the gap by vibrations.", "lab_check": {"result": "This kind missed most of the marks that were set before it was compared with measurements. Only its levels passed. The figures are HSE06's, mostly for Si, Ge and GaN, and no gate oxide or silicon nitride was checked.", "levels": "Passed in HSE06 and DD-r²SCAN, and missed in the other two. 55 of 57 were found, and missed by 0.13 eV on average (10% of the gap), and by up to 0.67. DD-r²SCAN's missed by 0.13, HISS's by 0.18 and r²SCAN's by 0.28. Differences within a host missed by 0.14 eV, which is 90% of their mean size, though those over 0.2 eV had the right sign in 93% of pairs. The only three in oxides (Ga₂O₃ and ZnO) were all about 0.4 eV too shallow (34 to 71% of their depth). HSE06's gaps of GaN and AlN are 8% too narrow, and the other hybrids' 5 to 16% too wide. Oxides' gaps may be further off.", "relaxation_energies": "Missed. 20 were too large by 0.17 eV on average (53% of the measured mean), as an offset and not a factor, and the other hybrids' were larger still. In GaN about 0.07 eV of that comes from how the measured ones are defined. Changes within a host were good to 28%, and those over 0.1 eV had the right sign in 96% of pairs. Ten phonon energies were 37% too low, largely as they leave out the ions beyond the cell.", "light": "Missed. All 16 energies were too low, by 0.45 eV on average (17%; DD-r²SCAN's missed by 12% and HISS's by 11%) and by up to 1.3 in ZnO, though changes over 0.2 eV within a host all had the right sign. Ten widths in GaN were within 11% on average, but their order was unreliable.", "cross_sections": "Missed badly. 30 of 44 got a value. The 16 that release under three times their relaxation energy were off by a median factor of 10, and by up to 10⁵. The other 14 were off by a median factor of about 6,000, and by up to 10¹⁰ or more, nearly all too low, as were all 7 at attractive centres.", "barriers": "Missed. The cross-sections' own had a value for only 11, which missed by 0.02 eV on average, or as much as their size. Of the 16 classical barriers on the curves, 8 were under 0.1 eV, and the rest were 0.12 to 2.3 eV. So a high barrier or a small cross-section here doesn't show that the real capture is slow."}, "known_error": "A random sample, of 69 levels of 25 defects, was repeated in HSE06 in a cell about twice as large, at one k-point. In gaps over 2 eV the levels moved by 0.3% of the gap on average, the relaxation energies by 1.5% of their mean and the barriers by 5% of theirs. In narrower gaps those were 1.3%, 7% and 27%, the last mostly in a few cases. Cross-sections typically moved under twofold, but at worst by over 10⁵ (in Ge). By the later, fuller set of those repeats, about one in nine distances between the minima, and one in seven Huang–Rhys factors, moved by 10% or more. Searching 26 crossings in all coordinates changed their barriers by about 20% of their mean, and lowered 5 by over 0.1 eV. In a small cell, VASP's HSE06 repeated 172 sums of the two relaxation energies to 0.3% of their mean in the wider gaps, and to 0.5% in the narrower. In one more it ended in another electronic state, and was 55% higher. A barrier that rests on an extended curve is rough. Searching 61 defects again, with three times the random moves, found a lower state at 7 of their 183 stable charges (4%).", "definitions": "Q is the mass-weighted distance along the straight line from the higher charge's minimum (x = 0) to the lower's (x = 1). A charge's relaxation energy is its energy at the other's structure above its own minimum. Its phonon energy is from the cell's curvature along Q about that minimum, and its Huang–Rhys factor counts the phonons in its relaxation. A barrier on the curves is the least classical energy at which the two states meet, with the carrier at its band's edge. Tunnelling or a crossing off the line can make a real activation energy far lower, and a repulsive centre's field adds to it. Marcus's is (released − λ)²/4λ, for the mean relaxation energy λ, where the two are within twofold. A capture is inverted if it releases more than the final charge's relaxation energy. Light's energies are vertical ones, between the level and that band's edge. They're given where they lie in the gap and both charges keep the carrier on the defect, and don't show that it glows. A width is at half height, for a Gaussian. It takes one vibration along the line for all those in the cell, and so is narrower than they would give wherever soft and stiff ones both take part. A cross-section is for direct capture by many phonons alone, into one final structure, and is the coefficient over √(3kT/m), with the density-of-states mass. It leaves out capture through excited or hydrogen-like states, other vibrations, Auger capture and light, so a real one can be far larger. The carrier is taken to be in its band, though many oxides trap holes by themselves. A host's atom between the sites, with an empty site beside it, has sometimes just swung aside by about 1 Å, with its bonds whole. A small v is a vacancy.", "notes_with_values_in_HSE06_unless_they_name_another_method": ["Some of these results are doubtful; see the notes after them."], "band_gap_eV": {"HSE06": 8.11, "DD-r²SCAN": 10.15, "HISS": 9.45, "r²SCAN": 7.15}, "level_above_valence_band_eV": {"HSE06": 1.3, "DD-r²SCAN": 2.24, "HISS": 1.99, "r²SCAN": 0.09}, "distance_between_the_minima_u½Å": {"HSE06": 3.81, "DD-r²SCAN": 3.64, "HISS": 3.7, "r²SCAN": 5.2}, "longest_move_of_an_atom_Å": {"HSE06": 0.48, "DD-r²SCAN": 0.54, "HISS": 0.51, "r²SCAN": 0.48}, "part_of_each_relaxation_energy_from_ions_beyond_the_cell_eV": 0.39, "states": [{"charge": 0, "net_spin_μB": 0, "structure_in_HSE06": "One Ca lies 0.44 Å from a 6-fold site of Al, with 6 O at 2.09 to 2.45 Å. One Zn lies 0.57 Å from a 6-fold site of Al, with 5 O at 1.86 to 2.37 Å. Those two atoms are 3.47 Å apart. Of the host's other atoms, these have drawn together: O–O from 2.53 to 1.47 Å. Of the host's other atoms, these have drawn apart: Al–O from 1.86 to 2.43 Å.", "relaxation_energy_eV": {"HSE06": 1.84, "DD-r²SCAN": 2.61, "HISS": 2.72}, "phonon_energy_meV": {"HSE06": 67, "DD-r²SCAN": 75, "HISS": 75}, "Huang_Rhys_factor": {"HSE06": 25.0, "DD-r²SCAN": 33.0, "HISS": 35.0}}, {"charge": -1, "net_spin_μB": 1, "structure_in_HSE06": "One Ca lies 0.33 Å from a 6-fold site of Al, with 6 O at 2.08 to 2.34 Å. One Zn lies on a 6-fold site of Al, with 6 O at 1.90 to 2.34 Å. Those two atoms are 3.39 Å apart.", "relaxation_energy_eV": {"HSE06": 5.04, "DD-r²SCAN": 5.32, "HISS": 5.48, "r²SCAN": 4.78}, "phonon_energy_meV": {"HSE06": 42, "DD-r²SCAN": 44, "HISS": 44}, "Huang_Rhys_factor": {"HSE06": 120.0, "DD-r²SCAN": 120.0, "HISS": 120.0}}], "electron_capture": {"reaction": "Ca_Al–Zn_Al(0) + e⁻ → Ca_Al–Zn_Al(-1)", "centre": "neutral", "energy_released_eV": {"HSE06": 6.81, "DD-r²SCAN": 7.91, "HISS": 7.46, "r²SCAN": 7.06}, "barrier_rests_on_an_extended_curve_in": "HSE06, DD-r²SCAN and HISS", "barrier_on_the_curves_eV": {"HSE06": "0.2 to 0.4, by where the extension begins", "DD-r²SCAN": "0.4 to 0.6, by where the extension begins", "HISS": "0.2 to 0.3, by where the extension begins"}, "emitted_light_eV": {"HSE06": 1.77, "DD-r²SCAN": 2.59, "HISS": 1.98, "r²SCAN": 2.28}, "its_width_at_0_K_eV": {"HSE06": 1.37, "DD-r²SCAN": 1.48, "HISS": 1.47}, "no_cross_section": "The curves give none."}, "hole_capture": {"reaction": "Ca_Al–Zn_Al(-1) + h⁺ → Ca_Al–Zn_Al(0)", "centre": "attractive", "energy_released_eV": {"HSE06": 1.3, "DD-r²SCAN": 2.24, "HISS": 1.99, "r²SCAN": 0.09}, "barrier_on_the_curves_eV": {"DD-r²SCAN": 0.06}, "absorbed_light_that_frees_the_carrier_eV": {"HSE06": 6.34, "DD-r²SCAN": 7.56, "HISS": 7.46, "r²SCAN": 4.87}, "doubts_on_the_cross_section": "The coupling along the line is very weak, as it is where symmetry forbids it, so other vibrations, or a band just past the edge, may carry the capture. An attractive centre often captures much faster through its hydrogen-like states.", "direct_multiphonon_cross_section_at_300_K_cm²": {"HSE06": 9e-17, "DD-r²SCAN": 2.6e-15, "HISS": 1.7e-17}, "its_range_among_the_hybrids_in_decades": 2.2, "in_HSE06": {"coupling_eV_per_u½Å": 0.0035, "coupling_taken_at": "Ca_Al–Zn_Al(0)", "Sommerfeld_factor_at_300_K": 15.0, "coefficient_at_300_K_cm³_per_s": 7.2e-10, "cross_section_cm²": {"150 K": 5.4e-18, "450 K": 2.6e-16}, "its_activation_energy_near_300_K_eV": 0.08}}, "agreement_between_methods": {"the_level_lies": {"in the gap's lower half": "HSE06, DD-r²SCAN, HISS and r²SCAN"}, "the_electron's_capture_is": {"inverted": "HSE06, DD-r²SCAN and HISS"}, "the_hole's_capture_is": {"not inverted": "HSE06, DD-r²SCAN and HISS"}, "range_of_λ_among_the_hybrids_as_percent_of_its_mean": 17}, "atoms_in_HSE06": {"orbital_that_takes_the_carrier": "By Löwdin's projections at x = 0.5 and one k-point, which can make like atoms differ, it has 42% on O9 (mostly p) and 41% on O6 (mostly p), and 4% on the half of the atoms that is furthest from the defect.", "bonds_and_near_distances_that_change_most_Å_from_0_to_-1": ["O6–O9 1.469 → 2.200", "Al1–O9 2.428 → 1.913", "O10–Zn1 2.507 → 2.251", "Al2–O6 1.992 → 1.840", "O6–Zn1 2.172 → 2.038", "O11–Ca1 2.943 → 3.075"], "columns": "atom | place at x = 0, in Å from the defect's middle | move to x = 1, in Å | moments at x = 0 and 1, in μB | Bader charges likewise", "nearest_atoms": ["Ca1 | -0.05 -1.27 -1.18 | 0.05 -0.10 -0.06 | 0.00 0.02 | 1.56 1.54", "Zn1 | 0.05 1.27 1.18 | -0.01 0.01 -0.30 | 0.00 0.02 | 1.37 1.38", "O1 | 0.83 2.93 1.49 | -0.02 -0.03 0.00 | 0.00 0.00 | -1.62 -1.63", "O2 | 1.04 -0.28 1.42 | 0.00 0.03 0.03 | 0.00 0.00 | -1.62 -1.64", "O3 | -1.82 1.17 1.55 | 0.03 0.00 -0.01 | 0.00 0.00 | -1.63 -1.64", "O4 | 1.95 -1.61 -0.68 | 0.04 0.00 0.01 | 0.00 0.00 | -1.67 -1.68", "O5 | -1.03 -3.06 -0.69 | -0.02 -0.03 0.01 | 0.00 0.00 | -1.68 -1.68", "O6 | -0.92 0.74 -0.69 | -0.01 -0.28 -0.03 | 0.00 0.39 | -0.89 -1.29", "O7 | -1.50 -1.47 -2.95 | -0.01 -0.02 -0.01 | 0.00 0.00 | -1.69 -1.69", "O8 | 0.77 -0.14 -3.00 | -0.02 0.03 0.02 | 0.00 0.00 | -1.69 -1.69", "O9 | -0.90 2.20 -0.79 | 0.17 0.44 -0.07 | 0.00 0.47 | -0.88 -1.29", "O10 | 1.52 1.24 -0.85 | 0.01 0.01 0.04 | 0.00 0.00 | -1.69 -1.68", "O11 | -1.58 -1.31 1.34 | -0.02 -0.03 0.05 | 0.00 0.01 | -1.72 -1.72", "Al1 | 0.12 4.15 0.26 | -0.06 -0.10 -0.08 | 0.00 0.01 | 2.58 2.59", "Al2 | -2.52 -0.01 0.23 | 0.07 -0.01 -0.04 | 0.00 0.01 | 2.58 2.59"]}, "curves_in_HSE06": {"columns": "x | Q in u½Å | the cell's energy in eV above its own minimum, of Ca_Al–Zn_Al(0) | of Ca_Al–Zn_Al(-1). Brackets mark a point that the curve leaves out, as one charge's electrons are changing their state there or before it, and a dash one that wasn't obtained.", "points": ["-0.44 | -1.68 | 2.664 | –", "-0.35 | -1.33 | 1.448 | –", "-0.25 | -0.94 | 0.625 | (7.545)", "-0.18 | -0.67 | 0.286 | (6.784)", "0.00 | 0.00 | 0.000 | 4.648", "0.25 | 0.95 | 0.338 | 2.239", "0.50 | 1.90 | 0.954 | 0.863", "0.75 | 2.85 | 1.361 | 0.195", "1.00 | 3.81 | 1.450 | 0.000", "1.21 | 4.60 | 1.526 | 0.126", "1.45 | 5.53 | (1.899) | 0.623", "1.66 | 6.34 | – | 1.463", "1.85 | 7.04 | – | 2.656"]}, "host_crystal": {"primitive_cell_Å": ["-4.7596 0.0000 0.0000", "2.3798 -4.1219 0.0000", "-2.3798 1.3740 4.3321"], "supercell_matrix": [[-2, -3, -1], [0, 2, -1], [3, 0, -1]], "nearest_image_Å": 12.7, "means_over_directions_in_r²SCAN": {"optical_permittivity": 3.1, "static_permittivity": 10.1, "mean_longitudinal_optical_phonon_meV": 108}, "masses_of_one_band_and_valley_in_HSE06": {"electron": {"density_of_states": 0.38, "harmonic_mean": 0.38}, "hole": {"density_of_states": 2.1, "harmonic_mean": 0.9}}}, "notes_on_the_results": {"notes_with_values_in_HSE06_unless_they_name_another_method": ["In r²SCAN the search's lowest Ca_Al–Zn_Al(0) had a net spin of 2 μB, but that method's values here are at HSE06's spin.", "At the other charge's structure Ca_Al–Zn_Al(0) has a lower electronic state than the one whose values are given: by 0.69 eV in HSE06 (net spin 2 μB), 1.18 eV in DD-r²SCAN (net spin 2 μB), 1.03 eV in HISS (net spin 2 μB) and 0.22 eV in r²SCAN (net spin 2 μB).", "In DD-r²SCAN the range of the electron's barrier includes an extension from a point at which two orbitals seem to mix, which tends to be too high.", "In r²SCAN the two states didn't keep one localised orbital and their own minima along the line, so there are no curves."]}, "run_times": ["HSE06 relaxation and search for lower electronic states in our DFT code, 3 runs (190 atoms): 23 to 34 s each on one H100.", "HSE06 in our DFT code: both charges' relaxations, the points of both curves, and the searches for lower electronic states (190 atoms): 244 s on one H100.", "HSE06 relaxation of the perfect supercell, and band edges in the primitive cell, in our DFT code (190 atoms): 22 s on one H200.", "HSE06 electron–phonon couplings with the band edges in our DFT code (190 atoms): 55 s on one H100.", "DD-r²SCAN in our DFT code: both charges' relaxations, the points of both curves, and the searches for lower electronic states (190 atoms): 354 s on one H100.", "DD-r²SCAN relaxation of the perfect supercell, and band edges in the primitive cell, in our DFT code (190 atoms): 14 s on one H200.", "HISS in our DFT code: both charges' relaxations, the points of both curves, and the searches for lower electronic states (190 atoms): 324 s on one H100.", "HISS relaxation of the perfect supercell, and band edges in the primitive cell, in our DFT code (190 atoms): 28 s on one H200.", "r²SCAN in our DFT code: both charges' relaxations, the points of both curves, and the searches for lower electronic states (190 atoms): 715 s on 32 vCPUs (Intel Xeon 6975P-C).", "r²SCAN relaxation of the perfect supercell, and band edges in the primitive cell, in our DFT code (190 atoms): 12 s on 32 vCPUs (AMD EPYC)."]}